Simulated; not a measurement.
{"step": "SiH2I2* → SiHI2* + H*", "covered_by": "Br*, 12 in the cell, or 8.8 a nm²", "face": "C54-TiSi₂(111)", "about": "Part of a network of reactions for the thermal atomic layer deposition of TiSi2 on itself. The slab was cut from the crystal at rev-vdW-DF2's lattice (a = 4.805, b = 8.267, c = 8.541 Å), and is 6.9 Å thick, with its lowest 42% of atoms held and Si outermost. In rev-vdW-DF2 it had the lowest surface energy of 26 endings of 9 low-index faces that aren't polar, each in its smallest cell, at chemical potentials midway between those of the film's equilibria with its two neighbouring solids. In rev-vdW-DF2's tests of this slab with Cl, CO and an adatom, a finer k-mesh than the energies' moved an energy of adsorption by up to 0.01 eV (1.1%), a wider cell (where the site was the same) by 0.006 eV (0.5%), and more held layers by 0.04 eV (3.5%), where the percentages are of those energies' mean size. The film is taken to be this form of the crystal, though it may grow in another, or be amorphous.", "method": "Plane-wave PAW DFT in our DFT code. rev-vdW-DF2 made the structures and vibrations, from starts that learned potentials proposed, and r²SCAN+rVV10, optB88-vdW and RPBE are single points on those structures. optB88-vdW is close kin to rev-vdW-DF2, so their agreement shows little. RPBE has no dispersion, so it binds large fragments too weakly, to the slab and to each other. A star marks what is adsorbed. Energies are electronic, with no zero-point energy unless they say so. PET-MAD ran with D3 dispersion. The slab is Ti24Si48, with its lowest 30 atoms held, in a cell of 1.36 nm² by 25 Å, with a dipole correction. Its k-mesh is 2×2 shifted for structures and 3×3 for energies, which are extrapolated from a Gaussian smearing of 0.2 eV. Each energy had a search for lower electronic states. rev-vdW-DF2's also tested for a magnet, and the other methods have spin only where it found one. In a bond or a structure the slab's atoms are marked (s) and the layer's (l), and z is from the slab's highest atom under the layer alone. Atoms count as bonded within 1.22 times the sum of their covalent radii plus 0.1 Å, and hollows of different stacking aren't told apart. Wavenumbers are with the slab held still, so by the reduced mass the stretch of a bond to one of its atoms is too low, by up to about half where that atom is much the lighter. The layer is held still too, so the stretch of a heavy atom's bond to one of its light atoms can be several times too low. The layer's copies are spectators, and whatever the equation names is added to them. Every structure has that same count, which stay whole on the slab but are arranged anew, and its energy is taken against the layer alone, as its own search arranged it, which needn't be the lowest way. What is added can squeeze the spectators into the rest of a small cell, which can cost more than on a wide face at this coverage. Only a metal atom that is added, bare or in a complex, may bond to spectators, and not if one of its ligands is their like. Any other bond to one counts as another species, and so as another step. Whether such a layer would form, or last at a process's temperature, isn't tested here. Each reactant and product is at its lowest found, in a cell of its own with the whole layer. But SiH2I2* was sought by landing the free molecule, so a lower form may lie behind a barrier. A path may pass through such a form, and the values still count from the given one.", "the_layer_alone_in_rev-vdW-DF2": {"copies_by_their_bonds": {"Br to 1 Si and 1 Ti": 5, "Br to 1 Si": 4, "Br to 1 Si and 2 Ti": 2, "Br to 2 Si and 1 Ti": 1}, "it_rebuilds_the_face": "It moves atoms of the slab by up to about 1.8 Å."}, "search": "The learned potential PET-MAD began 18 scans and 40 guesses with the bonds half made, tried tops in 80 further arrangements of the spectators, and refined the lowest. DFT tried 1 of its lowest paths, and a lower one may exist. Moves between sites, of the spectators too, are taken to be faster than the step.", "known_errors": ["Against 15 barriers of small molecules on Ru, Rh, Ir and NiAl, derived from measurements (three are those of functionals that match molecular beams, one of them RPBE), the mean absolute error was 0.41 eV (46% of the mean size) in rev-vdW-DF2, 0.50 (55%) in r²SCAN+rVV10, 0.35 (39%) in optB88-vdW and 0.16 (18%) in RPBE. On average rev-vdW-DF2 put the 7 from the gas 0.56 eV (77%) too low, the 5 splittings on the surface 0.29 eV (31%) too low and the 3 recombinations 0.28 eV (22%) too high. In rev-vdW-DF2, 29 differences between them of over 0.2 eV (0.87 on average) were 58% off, and 86% had the right sign. So rev-vdW-DF2 missed our pass mark (0.2 eV and 25%, with differences under 50% off and 85% right in sign). RPBE met it. Trends between faces are barely tested. No measured case had a halogen, a precursor or a large ligand, or was on Mo or a silicide.", "That check is of clean faces. Among spectators only two values were checked, water's binding among O on Ru and CO's barrier to burning among O on Rh (with 0.44 of a layer, against the measured 0.5), and the mean absolute error was 0.18 eV (20% of the mean size) in rev-vdW-DF2, 0.33 (37%) in r²SCAN+rVV10, 0.18 (21%) in optB88-vdW and 0.27 (30%) in RPBE. These are too few for a pass.", "A lower arrangement may exist. A fragment that is no step's reactant has seldom had such a start.", "Of 161 random states and tops on covered faces, a search twice as long from another seed found one lower by over 0.1 eV for 29 (18%), by 1.12 eV at most, and only a higher one for 25. It found one for 1 of the 2 that had none.", "In 14 random cases with no spin in the narrower cells, VASP's r²SCAN+rVV10 gave the saddles' heights over their two ends within 0.008 eV of this program's on average (1.0% of their mean size), and 0.04 eV at worst."], "outcome": "The top is a saddle that was converged on DFT's forces, with a negative curvature along its mode. DFT relaxations from its two sides gave the structures before and after it. Those could stop at 0.05 eV/Å, so either may be a shelf and no true minimum.", "top_above_the_reactants_eV": {"covered": {"r²SCAN+rVV10": 2.23, "optB88-vdW": 2.13, "RPBE": 2.79}}, "top_above_the_free_molecule_eV": {"covered": {"r²SCAN+rVV10": 1.79, "optB88-vdW": 1.57, "RPBE": 3.01, "signs": "agree"}}, "top_above_the_products_eV": {"covered": {"r²SCAN+rVV10": 1.3, "optB88-vdW": 1.23, "RPBE": 1.37}}, "reaction_energy_eV": {"covered": {"r²SCAN+rVV10": 0.92, "optB88-vdW": 0.9, "RPBE": 1.42, "signs": "agree"}, "clean": {"rev-vdW-DF2": -0.89, "r²SCAN+rVV10": -0.86, "optB88-vdW": -0.79, "RPBE": -0.71}}, "rates": {"about": "By transition-state theory, at kT/h over the highest in free energy of the top and the two sides, with no tunnelling, diffusion or count of equivalent paths. Where two fragments meet, a constant is per site, and is to be multiplied by both coverages. The adsorbate's atoms vibrate harmonically on a rigid slab, with imaginary modes and those under 50 cm⁻¹ raised to that, which understates the entropy of what is loosely bound. They leave out the layer's own vibrations and the entropy of its arrangements.", "°C": [200, 300, 400], "forward": {"rev-vdW-DF2_zero_point_change_to_the_top_eV": -0.07, "rev-vdW-DF2_prefactor_over_the_top_at_300_°C_per_s": "4.7e+12", "log10_rate_constant_per_s": {"rev-vdW-DF2": [-8.4, -4.7, -2.1], "r²SCAN+rVV10": [-10.3, -6.3, -3.4], "optB88-vdW": [-9.3, -5.4, -2.7], "RPBE": [-16.3, -11.2, -7.6], "range": [7.9, 6.5, 5.5], "range_without_RPBE": [1.9, 1.6, 1.3]}}, "backward": {"rev-vdW-DF2_zero_point_change_to_the_top_eV": -0.07, "rev-vdW-DF2_prefactor_over_the_top_at_300_°C_per_s": "2.6e+13", "log10_rate_constant_per_s": {"rev-vdW-DF2": [0.9, 3.1, 4.7], "r²SCAN+rVV10": [0.2, 2.6, 4.2], "optB88-vdW": [1.0, 3.2, 4.8], "RPBE": [-0.5, 2.0, 3.8], "range": [1.5, 1.2, 1.0], "range_without_RPBE": [0.8, 0.6, 0.6]}}, "from_the_gas": {"about": "Of an ideal gas that is trapped at every collision, and then either leaves or takes this step, on 15 sites a nm². It assumes a free way to where the path begins, which may be a ready hole in the layer, so the real chance may be orders of magnitude lower.", "collisions_per_site_and_s_at_10_Pa": [4800.0, 4400.0, 4000.0], "log10_chance_per_collision_if_the_way_in_is_free": {"rev-vdW-DF2": [-21.4, -18.3, -16.0], "r²SCAN+rVV10": [-23.2, -19.7, -17.2], "optB88-vdW": [-20.7, -17.7, -15.5], "RPBE": [-36.1, -30.4, -26.3], "range": [15.4, 12.7, 10.8], "range_without_RPBE": [2.5, 2.0, 1.7]}}}, "in_rev-vdW-DF2": {"apart": {"SiH2I2*": "it lies clear of the slab", "H*": "H to 1 Si and 1 Ti", "SiHI2*": "Si to 1 Si"}, "along_the_path": {"before": {"parting_Si2–H3_Å": 1.5, "bonded": "it lies clear of the slab"}, "top": {"eV_against_the_top_on_the_structures_mesh": 0.0, "parting_Si2–H3_Å": 2.14, "bonded": "H to 1 Si"}, "after": {"eV_against_the_top_on_the_structures_mesh": -0.68, "parting_Si2–H3_Å": 2.98, "bonded": "Si to 1 Si; H to 2 Si"}}, "at_the_top": {"bonds_to_the_slab_Å": {"H3–Si(s)": [1.54]}, "own_bonds_Å": {"I1–Si2": 2.48, "Si2–H4": 1.49, "Si2–I5": 2.47}, "bader_charge_e": -0.45, "bader_charges_e": {"I1": -0.38, "Si2": 1.52, "H3": -0.59, "H4": -0.59, "I5": -0.41}, "work_function_eV": {"the_layer_alone": 5.2, "with_it": 5.22}, "wavenumbers_cm-1": "458i 23 31 31 39 49 82 165 298 364 590 634 698 1806 2134", "to_the_nearest_spectators_Å": ["H3–Br(l) 2.65", "Si2–Br(l) 3.34", "I1–Br(l) 3.68"], "structure_Å": "I1 0.00 0.00 3.74; Si2 1.76 -1.53 2.90; H3 2.64 -2.61 1.28; H4 1.35 -2.87 3.41; I5 3.95 -1.06 3.93; Si(s) 1.76 -2.32 0.05; Br(l) 2.91 -5.10 2.17; Br(l) -0.24 -3.29 0.88; Br(l) -0.12 0.07 0.07"}}, "notes": ["On the clean face's lowest proposed path DFT found no saddle, as it only falls towards the products, so there is no top to compare.", "SiH2I2* is bound differently on the clean face (I to 1 Ti), so the two faces' values are of unlike states.", "In RPBE the reactant lies above the free molecule at this structure, so barriers and rates from that state mean little there."], "doubts": ["Some of these results are doubtful; see the notes after them."], "notes_on_the_results": {"doubts": ["SiH2I2*, with the layer, moves an atom of the slab by about 1.81 Å, so it doesn't simply lie on the face as that was cut.", "SiH2I2* on the clean face has a pose 0.46 eV lower in rev-vdW-DF2 that counts as broken, though its Si–H distance is only 2.06 Å, so its energy depends on where a bond is taken to end.", "In rev-vdW-DF2 2 of 5 starts of SiH2I2* on the clean face didn't stay as they were. The lowest of those became SiHI2* + H*, 0.46 eV below the given state, which may be short-lived.", "On PET-MAD 17 of 112 starts of SiH2I2* on the clean face broke up, so it may split as it lands. Its state is only the lowest that stayed whole.", "H*, with the layer, moves an atom of the slab by about 2.14 Å, so it doesn't simply lie on the face as that was cut.", "SiHI2*, with the layer, moves an atom of the slab by about 1.89 Å, so it doesn't simply lie on the face as that was cut.", "In rev-vdW-DF2 1 of 4 starts of SiHI2* didn't stay as they were. The lowest of those moved an atom of the surface by 2.4 Å, 0.18 eV below the given state, which may be short-lived.", "The top, with the layer, moves an atom of the slab by about 2.11 Å, so it doesn't simply lie on the face as that was cut.", "The layer itself may not last. In rev-vdW-DF2 a structure of it in which one of the slab's atoms left its site lay 0.65 eV lower, and was set aside."]}, "run_times": ["a search for a fragment's layers with the learned potential PET-MAD (96 atoms): 2,700 s on 16 vCPUs (AMD EPYC).", "anneals by molecular dynamics, and relaxations with a learned potential, and not DFT (84 atoms): 110 s on one shared H100.", "relaxations with a learned potential, and not DFT (84 atoms): 3 s on one shared H100.", "rev-vdW-DF2 relaxation of a slab in our DFT code, 5 runs (84 atoms): 79 to 134 s each on 16 vCPUs (AMD EPYC).", "rev-vdW-DF2 single point on a slab in our DFT code, with a search for lower electronic states, 4 runs (84 to 89 atoms): 20 to 773 s each on 16 vCPUs (AMD EPYC, Intel Xeon).", "a search for a fragment's poses with the learned potential PET-MAD (77 atoms): 744 s on 16 vCPUs (AMD EPYC).", "a search for a step's saddles with the learned potential PET-MAD, 2 runs (77 to 89 atoms): 1,376 to 1,983 s each on 16 vCPUs (AMD EPYC).", "a search for a fragment's poses among spectators with the learned potential PET-MAD (89 atoms): 993 s on 16 vCPUs (Intel Xeon).", "rev-vdW-DF2 search for a saddle and its ends in our DFT code, with the learned potential PET-MAD choosing the steps (89 atoms): 954 s on 16 vCPUs (Intel Xeon).", "r²SCAN+rVV10 single point on a slab in our DFT code, with a search for lower electronic states, 2 runs (84 to 89 atoms): 141 to 221 s each on 16 vCPUs (AMD EPYC, Intel Xeon).", "optB88-vdW single point on a slab in our DFT code, with a search for lower electronic states, 2 runs (84 to 89 atoms): 135 to 365 s each on 16 vCPUs (Intel Xeon).", "RPBE single point on a slab in our DFT code, with a search for lower electronic states, 2 runs (84 to 89 atoms): 41 to 54 s each on 16 vCPUs (AMD EPYC).", "rev-vdW-DF2 force constants of an adsorbate by finite differences in our DFT code (89 atoms): 698 s on 16 vCPUs (Intel Xeon)."]}